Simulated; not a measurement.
{"formula": "GeSi3", "space_group": "P-4m2", "property": "a dopant's or impurity's charge states, levels and formation energy", "of": {"defect": "Be on Ge's site"}, "series": ["Guests on Ge's site in GeSi3 (P-4m2)", "Be on Ge's site in different crystals"], "results": {"r²SCAN": {"method": {"name": "r²SCAN supercell at one k-point, searched from several starting structures in PBEsol, corrected for its size, and set against HSE06's band edges, with the energies of the states that are stable or nearly so from a larger supercell of 96 atoms at four k-points", "program": "VASP 6.6.1 for the supercells and the alignment of the band edges, and our DFT code for the host's permittivities, gap in HSE06 and competing phases, with our own scripts for the search, the relaxations and the size correction", "known_error": "As it's run here, against 16 measured levels of s and p elements on a site (12 in Si or Ge), this method was 0.09 eV off on average, or 7% of the gap (34% at worst), where guessing mid-gap is 31% off. That passed our mark. It gave no value for 2 more. For impurities of all sorts it missed our pass mark in Ge, since it lacked over a fifth of the levels and it often mistook the change from one guest to another: 29 levels were 24% of the gap off on average, and mostly too high. The tests of the method as it's run here weren't blind: the calculation, and our rules for which values count, were refined after results on those cases had been seen, though nothing was fitted to them. Formation energies were checked only for 8 interstitial 3d metals in Si, and were 0.43 eV (16%) from measured ones on average, and mostly too low.", "formation_energies": "They are VASP's, all shifted by under 0.01 eV, which is our DFT code's difference from it on single points at a charge of −2, each with its own elements. That is because VASP's PAW files here are lighter."}, "values": {"host_band_gap_in_HSE06_eV": 0.92, "stable_charges": [0, -1, -2], "further_charges_may_be_stable": true, "transition_levels": [{"charges": "0/-1", "rests_on": "a hydrogen-like model with r²SCAN's band mass", "above_valence_band_eV": 0.03, "below_conduction_band_eV": 0.9, "kind": "shallow acceptor"}, {"charges": "-1/-2", "rests_on": "a hydrogen-like model with r²SCAN's band mass", "above_valence_band_eV": 0.11, "kind": "shallow acceptor"}], "formation_energy_with_fermi_level_at_valence_band_top_eV": {"0": 2.66, "-1": 2.69, "-2": 2.8}, "formation_energy_with_fermi_level_in_mid_gap_eV": 1.88, "growth_for_these_energies": {"favours_the_defect": "most", "chemical_potentials_from_elements_at_0_K_eV": {"Be": 0.0, "Ge": 0.0}, "in_equilibrium_with": ["the phases into which the crystal would decompose, in its place", "elemental Be", "elemental Ge"]}}, "bader_charges": {"method": "Bader's partition of r²SCAN's density in our DFT code, on VASP's structures and spins, in units of e. They are usually much smaller than formal charges.", "doubt": "For this defect, or for many in silicon, our DFT code warned of the partition, or left some electrons in basins without a nucleus. So all these charges may be far off.", "by_the_cell's_charge": {"−2": {"guest": 1.48, "atom_that_it_replaces": -0.37, "nearest_neighbours": [{"element": "Si", "count": 4, "mean_charge": -0.1, "in_the_perfect_crystal": 0.16}]}}}, "second_code": {"method": "Our DFT code repeated the stable states in r²SCAN as single points on VASP's structures and spins, with its own PAW files and its own energies of the elements. It then searched each for a lower electronic state, with the spin free and the atoms held. The structures, the band edges, any change in a larger supercell and any hydrogen-like estimate are taken from the first calculation, so those aren't checked.", "formation_energy_from_the_elements_in_mid_gap": {"VASP_eV": 1.88, "dft_eV": 1.88, "difference_as_percent": 0.1}, "search_by_charge": {"−2": "It found no state more than 0.05 eV lower."}}}, "HSE06": {"method": {"name": "HSE06 supercell at one k-point, with the atoms relaxed from where r²SCAN left them after a search in PBEsol, and corrected for its size, with r²SCAN's changes of energy in a larger supercell of 96 atoms at four k-points", "program": "Our DFT code, after the semilocal runs in VASP 6.6.1, with our own scripts for the search, the relaxations and the size correction", "known_error": "As it's run here, against 18 measured levels of s and p elements on a site (13 in Si or Ge), this method was 0.08 eV off on average, or 9% of the gap (36% at worst), and mostly too high, where guessing mid-gap is 32% off. That passed our mark. For impurities of all sorts it missed our pass mark in Ge, since it lacked over a fifth of the levels and it often mistook the change from one guest to another: 30 levels were 24% of the gap off on average, and mostly too high. The tests of the method as it's run here weren't blind: the calculation, and our rules for which values count, were refined after results on those cases had been seen, though nothing was fitted to them."}, "values": {"host_band_gap_eV": 0.91, "stable_charges": [0, -1, -2], "further_charges_may_be_stable": true, "transition_levels": [{"charges": "0/-1", "above_valence_band_eV": null, "below_conduction_band_eV": null}, {"charges": "-1/-2", "below_conduction_band_eV": 0.35, "doubt": "Its hole may be widely spread, which in so small a cell makes it too deep"}]}}, "DD-RSH-CAM": {"method": {"name": "DD-RSH-CAM supercell at one k-point, with the atoms relaxed from where r²SCAN left them after a search in PBEsol, and corrected for its size, with r²SCAN's changes of energy in a larger supercell of 96 atoms at four k-points", "program": "Our DFT code, after the semilocal runs in VASP 6.6.1, with our own scripts for the search, the relaxations and the size correction", "known_error": "As it's run here, against 16 measured levels of s and p elements on a site (13 in Si or Ge), this method was 0.10 eV off on average, or 10% of the gap (42% at worst), and mostly too high, where guessing mid-gap is 31% off. That passed our mark. It gave no value for 2 more. For impurities of all sorts it missed our pass mark in Ge, since it lacked over a fifth of the levels and it often mistook the change from one guest to another: 30 levels were 23% of the gap off on average, and mostly too high. The tests of the method as it's run here weren't blind: the calculation, and our rules for which values count, were refined after results on those cases had been seen, though nothing was fitted to them."}, "values": {"stable_charges": [0, -1, -2], "further_charges_may_be_stable": true, "transition_levels": [{"charges": "0/-1", "above_valence_band_eV": null, "below_conduction_band_eV": null}, {"charges": "-1/-2", "below_conduction_band_eV": 0.29, "doubt": "Its hole may be widely spread, which in so small a cell makes it too deep"}]}}}, "formation_energy_from_the_elements_in_mid_gap": {"about": "The guest comes from its element at 0 K, and any atom that it replaces returns to its own, so no compound limits their chemical potentials. The Fermi level is in the middle of HSE06's gap, and each method has its own lowest charge there. The elements have r²SCAN's structures and magnetic orders in each method, but for weak moments and moves worth under 0.05 eV, and any change that r²SCAN found in a larger supercell is added in each. Unless it's noted otherwise, the r²SCAN and rev-vdW-DF2 values are VASP's, shifted by our DFT code's difference from it on single points in r²SCAN. The HSE06 value comes from the same code and supercells as its levels, with no dispersion forces. The rev-vdW-DF2 value comes from single points in VASP on r²SCAN's structures and spins, at each charge within 0.5 eV of the lowest in r²SCAN. HSE06's and rev-vdW-DF2's formation energies haven't been checked against measurements.", "r²SCAN": {"program": "VASP, shifted towards our DFT code", "charge": -2, "energy_eV": 1.88}, "HSE06": {"no_value": "It isn't settled in this method."}, "rev-vdW-DF2": {"program": "VASP, shifted towards our DFT code", "charge": -2, "energy_eV": 1.45}, "agreement": {"on_the_sign": "they agree", "spread_eV": 0.43, "spread_as_percent_of_the_mean_size": 26}}, "explaining_quantities": {"about": "These are for the first supercell, and the charges that came out stable, except those whose energy is only an estimate. Each functional relaxes from the last one's structure, and stops once it's predicted to gain under 8 meV more (16 in r²SCAN, after its first step), so distances may be a few hundredths of an Å off its own minimum, or still the last one's. One k-point can split bonds that should be equal, by as much as 6% for a soft centre in a narrow gap, and so a splitting of that size doesn't show a real distortion. A guest's move off its site may be false too. Orbitals are Kohn–Sham ones at the supercell's one k-point, which misses the band edges, and count from that functional's own valence-band top with no correction for the cell's charge, so they aren't transition levels. The nearest atoms needn't all be bonded.", "host_band_edges_on_r²SCAN's_structure_with_the_mean_potentials_aligned": {"r²SCAN": {"valence_band_top_eV": 0.0, "conduction_band_bottom_eV": 0.57}, "HSE06": {"valence_band_top_eV": -0.23, "conduction_band_bottom_eV": 0.69}}, "host_static_permittivity_in_r²SCAN_principal_values": [12.4, 12.4, 12.4], "r²SCAN": {"moments_and_shares": "within VASP's atomic spheres", "nearest_atoms_of_the_replaced_atom_Å": {"Si": [2.39, 2.39, 2.4, 2.4]}, "by_charge": {"-2": {"no_atom_moved_in_this_functional": true, "nearest_atoms_Å": {"Si": [2.19, 2.19, 2.2, 2.21]}, "guest_off_its_site_Å": 0.02, "largest_move_of_a_host_atom_Å": 0.21, "the_cell's_moment_μB": 0, "highest_filled_orbital": {"eV": 0.07, "percent_on_the_guest": 7}, "lowest_empty_orbital": {"eV": 1.24, "percent_on_the_guest": 0}}}}, "HSE06": {"moments_and_shares": "Hirshfeld's and Voronoi's, in our DFT code", "nearest_atoms_of_the_replaced_atom_Å": {"Si": [2.39, 2.39, 2.4, 2.4]}, "by_charge": {"-1": {"nearest_atoms_Å": {"Si": [2.2, 2.2, 2.24, 2.24]}, "guest_off_its_site_Å": 0.03, "largest_move_of_a_host_atom_Å": 0.19, "the_cell's_moment_μB": 1, "moment_on_the_guest_μB": 0.07, "highest_filled_orbital": {"eV": 0.0, "percent_on_the_guest": 5}, "lowest_empty_orbital": {"eV": 0.44, "percent_on_the_guest": 8}}, "-2": {"nearest_atoms_Å": {"Si": [2.2, 2.2, 2.21, 2.21]}, "guest_off_its_site_Å": 0.02, "largest_move_of_a_host_atom_Å": 0.2, "the_cell's_moment_μB": 0, "highest_filled_orbital": {"eV": 0.04, "percent_on_the_guest": 7}, "lowest_empty_orbital": {"eV": 1.61, "percent_on_the_guest": 1}}}}, "DD-RSH-CAM": {"moments_and_shares": "Hirshfeld's and Voronoi's, in our DFT code", "nearest_atoms_of_the_replaced_atom_Å": {"Si": [2.39, 2.39, 2.4, 2.4]}, "by_charge": {"-1": {"nearest_atoms_Å": {"Si": [2.19, 2.2, 2.23, 2.23]}, "guest_off_its_site_Å": 0.02, "largest_move_of_a_host_atom_Å": 0.19, "the_cell's_moment_μB": 1, "moment_on_the_guest_μB": 0.06, "highest_filled_orbital": {"eV": 0.01, "percent_on_the_guest": 5}, "lowest_empty_orbital": {"eV": 0.48, "percent_on_the_guest": 8}}, "-2": {"no_atom_moved_in_this_functional": true, "nearest_atoms_Å": {"Si": [2.19, 2.19, 2.2, 2.21]}, "guest_off_its_site_Å": 0.02, "largest_move_of_a_host_atom_Å": 0.21, "the_cell's_moment_μB": 0, "highest_filled_orbital": {"eV": 0.04, "percent_on_the_guest": 6}, "lowest_empty_orbital": {"eV": 1.52, "percent_on_the_guest": 1}}}}}, "structure": {"host": {"relaxed_in": "r²SCAN", "relaxed_by": "our DFT code", "cell": {"a": 3.886, "c": 5.493}, "sites": [["Ge", "1a", 0, 0, 0], ["Si", "1c", 0.5, 0.5, 0.5], ["Si", "2g", 0, 0.5, 0.2549]], "starting_structure": "an ordered model of a disordered alloy, made by putting other elements into a structure from the Materials Project or the Crystallography Open Database and relaxing it with the learned potential PET-OMat"}, "defect_in_r²SCAN": {"supercell_vectors_Å": [[-3.886, -7.771, -5.493], [3.886, -7.771, 5.493], [-7.771, 3.886, 5.493]], "the_16_nearest_atoms_from_the_guest_by_charge_Å": {"-2": [["Si", 0.0, 1.79, 1.27], ["Si", 0.0, -1.79, 1.26], ["Si", -1.77, -0.01, -1.31], ["Si", 1.77, 0.0, -1.32], ["Si", -1.9, 1.95, 2.69], ["Si", -1.89, -1.95, 2.69], ["Si", 1.89, -1.96, 2.7], ["Si", 1.89, 1.96, 2.7], ["Ge", -3.83, 0.0, -0.05], ["Ge", 3.83, 0.0, -0.06], ["Ge", -0.01, 3.84, 0.02], ["Si", -1.95, 1.89, -2.72], ["Ge", 0.0, -3.85, 0.02], ["Si", 1.94, 1.9, -2.73], ["Si", -1.95, -1.9, -2.73], ["Si", 1.95, -1.9, -2.73]]}}}, "notes": {"on all the methods": ["Charges from 0 to −2 were calculated, in a supercell of 48 atoms whose images lie 10.3 Å apart. There, at one mean-value k-point, away from Γ, VASP relaxed eleven defect structures with PBEsol, and then, with r²SCAN, the best at each charge that the defect held. A relaxation stops, often at its first step in the second functional, once it is predicted to gain under 4 meV more in the first or 8 meV in the second (16 after its first step), and that gain is counted. One that runs out of steps may have up to 50 meV left. The size correction (after Kumagai and Oba) uses a static permittivity of 12.4. Of the structures in PBEsol, 4 began from random distortions, at a charge of −2. Where PBEsol left other forms near the best there, the lowest few were relaxed in r²SCAN too. That stage found no clearly lower state that is counted.", "Only the nearest neighbours are listed, so longer bonds may be left out.", "Every value leaves out spin–orbit coupling, which in r²SCAN narrows the host's gap by 0.04 eV (7%).", "The host was relaxed with its symmetry kept. On a coarser k-mesh that both codes took, VASP's gap with the supercell's PAW files differs from our DFT code's in HSE06 by +0.010 eV (+1.1%), and in DD-RSH-CAM by +0.031 eV (+3.5%).", "DD-RSH-CAM's share of exact exchange comes from the electronic permittivity in r²SCAN, and wasn't made self-consistent. Fitted to the screening in the random-phase approximation on r²SCAN's bands, its inverse range is 1.23 Å⁻¹.", "The search can still miss a lower structure. In 91 settled defects of a random sample, twelve further random starting structures at each charge that they held lowered the least energy at some Fermi level by over 0.1 eV in 11, in r²SCAN's first supercell. The median of those falls was 0.4 eV (17% of the gap), and the largest 1.9 eV. Counting unstable charges too, 27 of 424 states fell by over 0.1 eV. This record's values include no such further random structures.", "To scale any error here, 0.1 eV is 11% of this crystal's gap in HSE06. The tests and other runs of ours that the methods' notes cite mostly used earlier builds of the programs."], "on r²SCAN": ["Aligned by the mean electrostatic potential, HSE06's valence-band top lies 0.23 eV below r²SCAN's, and its conduction-band bottom 0.12 eV above r²SCAN's, whose gap is 0.57 eV with the supercell's settings. Unless it is said below, a deep level stays put while those edges move, so its depth changes by that edge's shift.", "With r²SCAN, VASP also relaxed the states that are stable or nearly so in a larger supercell, of 96 atoms whose images lie 13.5 Å apart, and corrected them likewise. That changed their energies by −0.05 eV at −2. In that cell they and the perfect crystal were last relaxed with four k-points in place of one, which by itself changed their energies by up to 0.01 eV. The results include those changes, while the structures are the first cell's. Any other charge takes the change of the nearest one that was repeated. Counting from the valence-band top, the first cell alone gave (0/−1) shallow, about 0.027 eV from the valence-band top by a hydrogen-like model; (−1/−2) shallow, about 0.11 eV from the valence-band top by a hydrogen-like model.", "The level (0/−1) is shallow: no deeper state of its hole was found by a search that began in PBEsol, and a hydrogen-like model with a calculated band mass of 0.31 free-electron masses binds it by roughly 0.027 eV. The level (−1/−2) is shallow: no deeper state of its hole was found by a search that began in PBEsol, and a hydrogen-like model with a calculated band mass of 0.31 free-electron masses binds it by roughly 0.11 eV.", "At a charge of −2, it has 4 Si at 2.20 Å, where Ge had 4 Si at 2.39 Å.", "These energies put the crystal 8 meV per atom above its competing phases of other formulas, which is within the functional's error, so it is taken as level with them, which narrows the chemical potentials' range or fixes them.", "No run was made at a positive charge, since the search stops where PBEsol shows no level of the defect's own for more holes, so such a state isn't ruled out.", "The chemical potentials rest on energies at 0 K in r²SCAN, by our DFT code, of the elements, the host and any competing phases, each relaxed within its symmetry and searched for lower magnetic states in small cells. Those phases were picked from lists of known and predicted crystals by earlier calculations and learned potentials' estimates, so one may have been missed. Unmeasured cells that seem to be only the host with a little of the guest weren't counted."], "on HSE06": ["Our DFT code then relaxed the perfect cell and two of the defect's structures in HSE06, on the same lattice. The perfect cell's atoms hardly moved. The valence-band top and the gap of 0.91 eV are HSE06's by our DFT code for the crystal's own cell, whose atoms were relaxed likewise, but on a k-mesh and with its symmetry kept. That narrowed the gap by 0.01 eV.", "A carrier is widely spread in the hybrid. In so small a cell such a hole's exchange with itself and the size correction tend to make its level too deep, and it may really be shallow.", "At each structure's end our DFT code searched for a lower electronic state, with the net spin free. The atoms were held in that search, so it can miss a state that is lower only once they have moved. For the states that count it found none more than 0.03 eV lower.", "With r²SCAN, VASP also relaxed the states that are stable or nearly so in a larger supercell, of 96 atoms whose images lie 13.5 Å apart, and corrected them likewise. That changed their energies by −0.05 eV at −2. In that cell they and the perfect crystal were last relaxed with four k-points in place of one, which by itself changed their energies by up to 0.01 eV. HSE06 wasn't run in that cell, and its energies at those charges are given the same changes. Any other charge takes the change of the nearest one that was repeated.", "As the Fermi level rises through the gap, the defect's charge goes from 0 to −1, then −2. (0/−1) isn't settled: at a charge of 0, a further hole may well be held like the one before it, but this method can't show by how much. (−1/−2) lies 0.56 eV above the valence-band top and 0.35 eV below the conduction-band bottom. It isn't known whether the defect can turn positive.", "Counting from the valence-band top, the study from r²SCAN's energies, in HSE06's gap of 0.92 eV on r²SCAN's structure, has (0/−1) shallow, about 0.027 eV from the valence-band top by a hydrogen-like model; (−1/−2) shallow, about 0.11 eV from the valence-band top by a hydrogen-like model.", "At a charge of −2, it has 4 Si at 2.21 Å, where Ge had 4 Si at 2.39 Å. At a charge of −1, with one unpaired electron and 39% of the atoms' spin on two Si, one Be and two Ge, it has 4 Si at 2.20 to 2.24 Å, where Ge had 4 Si at 2.39 Å.", "The defect's own relaxation in HSE06 gained 0.02 eV at −1 and 0.01 eV at −2. At a charge of −1 a carrier has a wide orbital, which in so small a cell gains up to 0.13 eV too much by exchange with itself, so it may be bound that much less.", "The following capture's numbers are only for information, and aren't settled, since a carrier has a wide orbital, which so small a cell confines. At a charge of −2 the defect can capture a hole from the valence-band top, which frees 0.56 eV. The atoms then move, by 0.7 amu^½ Å in mass-weighted distance, and give 0.07 eV to phonons, so the emission peaks at 0.49 eV. They relax too little within the cell for the phonons' energy to be told from noise, but by a classical estimate the band is 0.14 eV wide at half its height at 300 K. As it came, that energy is 53 meV, for a Huang–Rhys factor of 1.4, which is only for information. The two states' parabolas cross 0.81 eV up, which is the classical barrier to capture without light. Any error in HSE06's gap passes into these energies."], "on DD-RSH-CAM": ["Our DFT code then relaxed the perfect cell and two of the defect's structures in DD-RSH-CAM, on the same lattice. The perfect cell's atoms hardly moved. The valence-band top and the gap of 0.86 eV are DD-RSH-CAM's by our DFT code for the crystal's own cell, whose atoms were relaxed likewise, but on a k-mesh and with its symmetry kept. That narrowed the gap by 0.03 eV. DD-RSH-CAM's share of exact exchange falls from 100% at short range to 8% at long range, which is the inverse of the crystal's electronic permittivity, and is half way between at 0.4 Å.", "A carrier is widely spread in the hybrid. In so small a cell such a hole's exchange with itself and the size correction tend to make its level too deep, and it may really be shallow.", "At each structure's end our DFT code searched for a lower electronic state, with the net spin free. The atoms were held in that search, so it can miss a state that is lower only once they have moved. For the states that count it found none more than 0.03 eV lower.", "With r²SCAN, VASP also relaxed the states that are stable or nearly so in a larger supercell, of 96 atoms whose images lie 13.5 Å apart, and corrected them likewise. That changed their energies by −0.05 eV at −2. In that cell they and the perfect crystal were last relaxed with four k-points in place of one, which by itself changed their energies by up to 0.01 eV. DD-RSH-CAM wasn't run in that cell, and its energies at those charges are given the same changes. Any other charge takes the change of the nearest one that was repeated.", "As the Fermi level rises through the gap, the defect's charge goes from 0 to −1, then −2. (0/−1) isn't settled: at a charge of 0, a further hole may well be held like the one before it, but this method can't show by how much. (−1/−2) lies 0.58 eV above the valence-band top and 0.29 eV below the conduction-band bottom. It isn't known whether the defect can turn positive.", "Counting from the valence-band top, the study from r²SCAN's energies, in HSE06's gap of 0.9 eV, has (0/−1) shallow, about 0.027 eV from the valence-band top by a hydrogen-like model; (−1/−2) shallow, about 0.11 eV from the valence-band top by a hydrogen-like model.", "At a charge of −2, it has 4 Si at 2.20 Å, where Ge had 4 Si at 2.39 Å. At a charge of −1, with one unpaired electron and 36% of the atoms' spin on two Si, one Be and two Ge, it has 4 Si at 2.19 to 2.23 Å, where Ge had 4 Si at 2.39 Å.", "The defect's own relaxation in DD-RSH-CAM gained 0.01 eV at −1 and 0.00 eV at −2. At a charge of −1 a carrier has a wide orbital, which in so small a cell gains up to 0.16 eV too much by exchange with itself, so it may be bound that much less.", "The following capture's numbers are only for information, and aren't settled, since a carrier has a wide orbital, which so small a cell confines. At a charge of −2 the defect can capture a hole from the valence-band top, which frees 0.58 eV. The atoms then move, by 0.7 amu^½ Å in mass-weighted distance, and give 0.07 eV to phonons, so the emission peaks at 0.50 eV. They relax too little within the cell for the phonons' energy to be told from noise, but by a classical estimate the band is 0.14 eV wide at half its height at 300 K. As it came, that energy is 52 meV, for a Huang–Rhys factor of 1.4, which is only for information. The two states' parabolas cross 0.86 eV up, which is the classical barrier to capture without light. Any error in DD-RSH-CAM's gap passes into these energies.", "That near the conduction-band bottom, and at so high a charge, (−1/−2) may not lie in the gap at all, given the error of the correction for the cell's size."]}, "run_times": ["HSE06 single point, with a search for lower states, in our DFT code, 2 runs (48 atoms): 63 to 65 s each on 8 vCPUs (AMD EPYC).", "HSE06 relaxation, with a search for lower states, in our DFT code, 3 runs (48 atoms): 29 to 294 s each on 8 vCPUs (AMD EPYC, Intel Xeon).", "HSE06 band edges of the host in our DFT code (4 atoms): 4 s on 16 vCPUs (AMD EPYC).", "HSE06 relaxation of the host's own cell in our DFT code (4 atoms): 11 s on 8 vCPUs (Intel Xeon).", "HSE06 band edges of the host in our DFT code (4 atoms): 14 s on 8 vCPUs (Intel Xeon).", "DD-RSH-CAM single point, with a search for lower states, in our DFT code, 2 runs (48 atoms): 68 to 75 s each on 8 vCPUs (AMD EPYC).", "DD-RSH-CAM relaxation, with a search for lower states, in our DFT code, 3 runs (48 atoms): 33 to 398 s each on 8 vCPUs (AMD EPYC, Intel Xeon).", "DD-RSH-CAM band edges of the host in our DFT code (4 atoms): 4 s on 16 vCPUs (AMD EPYC).", "DD-RSH-CAM relaxation of the host's own cell in our DFT code (4 atoms): 11 s on 8 vCPUs (AMD EPYC).", "DD-RSH-CAM band edges of the host in our DFT code (4 atoms): 12 s on 8 vCPUs (Intel Xeon).", "HSE06 single point of a reference in our DFT code, 2 runs (2 atoms): 12 to 16 s each on 8 vCPUs (AMD EPYC).", "r²SCAN single point, with a search for lower states, in our DFT code, 2 runs (48 atoms): 25 s each on 8 vCPUs (AMD EPYC).", "r²SCAN single point of a reference in our DFT code, 2 runs (2 atoms): 3 to 4 s each on 8 vCPUs (AMD EPYC)."]}